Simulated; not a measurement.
{"formula": "V3NiIr2Ga2Al", "space_group": "Amm2", "property": "electric field gradients and quadrupole couplings", "method": {"name": "r²SCAN", "program": "our DFT code", "known_error": "These runs use our DFT code's usual PAW data, as the ground state did."}, "notes": ["The gradients are for atoms at rest. Vzz is the tensor's principal value of largest size. A coupling is the size of eQVzz/h, for the isotope's tabulated quadrupole moment Q (Stone, IAEA, INDC(NDS)-0833, 2021). A site's number counts its element's sites in the structure's order.", "Spin–orbit coupling is left out, which can move the gradients at and beside Ir. In our tests it moved some heavy elements' by next to nothing, and Bi's in Bi₂Se₃ by over half.", "The gradients are those of the magnetic state, whose order, uneven filling of the orbitals or slight distortion can give a site a gradient or an asymmetry that the structure's symmetry forbids. Where it makes a site's atoms differ, the largest is given. An NQR line leaves out the hyperfine field of that order, which would split it.", "The remaining notes are on the crystal's structure and ground state.", "r²SCAN can give a metal moments that are too large, or that the real one lacks, and can choose the wrong order."], "caution": "Some of these results are doubtful; see the notes after them.", "values": {"sites": {"V1": {"Vzz_1e21_V_per_m2": 5.64, "asymmetry": 0.87, "isotope": "51V", "quadrupole_coupling_size_MHz": 7.09, "highest_NQR_line_MHz": 1.4}, "V2": {"Vzz_1e21_V_per_m2": 6.28, "asymmetry": 0.54, "isotope": "51V", "quadrupole_coupling_size_MHz": 7.9, "highest_NQR_line_MHz": 1.64}, "Ni": {"Vzz_1e21_V_per_m2": -3.89, "asymmetry": 0.05, "isotope": "61Ni", "quadrupole_coupling_size_MHz": 15.2, "highest_NQR_line_MHz": 7.61}, "Ir": {"Vzz_1e21_V_per_m2": -1.92, "asymmetry": 0.63, "Vzz_axis": "towards a neighbouring Al", "isotope": "191Ir", "quadrupole_coupling_size_MHz": 37.9, "highest_NQR_line_MHz": 20.2}, "Ga": {"Vzz_1e21_V_per_m2": 6.04, "asymmetry": 0.36, "isotope": "69Ga", "quadrupole_coupling_size_MHz": 25.0, "highest_NQR_line_MHz": 12.7}, "Al": {"Vzz_1e21_V_per_m2": 1.67, "asymmetry": 0.49, "isotope": "27Al", "quadrupole_coupling_size_MHz": 5.93, "highest_NQR_line_MHz": 1.71}}}, "structure": {"cell": {"a": 2.788, "b": 12.332, "c": 7.117}, "sites": [["V", "2a", 0, 0, 0], ["V", "4d", 0, 0.1875, 0.4477], ["Ni", "2a", 0, 0, 0.6346], ["Ir", "4e", 0.5, 0.1633, 0.1337], ["Ga", "4e", 0.5, 0.1412, 0.7699], ["Al", "2b", 0.5, 0, 0.3565]], "relaxed_in": "r²SCAN", "starting_structure": "a calculated one from the Open Quantum Materials Database"}, "ground_state": {"method": "r²SCAN", "program": "our DFT code", "energy_above_hull_meV_per_atom": 102, "magnetic_order": "antiferromagnetic"}, "notes_on_the_results": {"notes": ["By Löwdin's projections in our DFT code, Ir's d orbitals hold 7.97 electrons, and dxy + dx²−y² − (dxz + dyz)/2 − dz² is −0.05, with z along the axis of Vzz. These counts move charge from anions to cations, so they compare only between sites with like neighbours, and to about 0.03 electron. A positive imbalance makes Vzz more positive, but uneven p orbitals, which aren't counted, often outweigh it.", "The gradient at Ir is less sure than the known error says.", "The gradient at Ni is less sure than the known error says. In our repeats of gradients over 0.3 × 10²¹ V/m² that passed our other checks, our DFT code's and VASP's sizes differed by over a quarter at 17 of 48 sites of Ni, against 4% of the sites of most other elements.", "At V1, V2, Ni, Ga and Al, a coarser mesh of k-points may change the gradient by up to a quarter, or by 0.04 × 10²¹ V/m² where it is small.", "Where the asymmetry is near 1, Vzz's sign and axis say little."]}, "run_times": {"this_property": ["Our DFT code, r²SCAN single point with electric field gradients (18 atoms, 864 k-points, spin-polarised): 5.6 min on 16 vCPUs (Intel Xeon).", "Our DFT code, r²SCAN single point with electric field gradients on a coarser k-mesh as a check (18 atoms, 360 k-points, spin-polarised): 1.7 min on 16 vCPUs (Intel Xeon).", "Our DFT code, r²SCAN single point (18 atoms, 360 k-points, spin-polarised): 2.1 min on 16 vCPUs (AMD EPYC).", "Together these used 2.5 vCPU-hours."]}}